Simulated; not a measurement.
{"formula": "CaGa2As2", "space_group": "P6_3/mmc", "property": "point defect", "of": {"defect": "P on As's site"}, "method": {"name": "r²SCAN supercell at one k-point, searched from several starting structures in PBEsol, corrected for its size, and set against HSE06's band edges", "program": "VASP 6.6.1, with our DFT code for the band edges and the permittivity, and pydefect 0.10.1 for the correction"}, "notes": ["Charges from +2 to −2 were calculated, in a supercell of 70 atoms whose images lie 10.5 Å apart. There, at one mean-value k-point, away from Γ, VASP relaxed 16 defect structures with PBEsol, and then, with r²SCAN, the best at each charge that the defect held. A relaxation stops, often at its first step in the second functional, once it is predicted to gain under 4 meV more in the first or 8 meV in the second, and that gain is counted. One that runs out of steps may have up to 50 meV left. The size correction (after Kumagai and Oba) uses a static permittivity of 16 to 20 by axis, from our DFT code's perturbation theory with r²SCAN. That functional gives this crystal a direct gap of only 0.44 eV, so the permittivity is a rough one, from a coarse k-mesh that avoids the points of high symmetry."], "caution": "Some of these results are doubtful; see the notes after them.", "structure": {"cell": {"a": 3.975, "c": 16.729}, "sites": [["Ca", "2a", 0, 0, 0], ["Ga", "4f", "1/3", "2/3", 0.1769], ["As", "4f", "1/3", "2/3", 0.6153]], "relaxed_in": "r²SCAN", "starting_structure": "a guess, made by putting other elements into another crystal's structure, and relaxing or resizing it with learned potentials"}, "values": {"host_band_gap_eV": 0.48, "stable_charges": [0], "transition_levels": [], "formation_energy_with_fermi_level_at_valence_band_top_eV": {"0": 0.04, "-1": 0.94, "-2": 1.95}, "formation_energy_with_fermi_level_in_mid_gap_eV": 0.04, "growth_for_these_energies": {"favours_the_defect": "most", "chemical_potentials_from_elements_at_0_K_eV": {"P": -0.87, "As": -0.78}, "in_equilibrium_with": ["solid CaGa₂P₂ from the Materials Project"]}}, "ground_state": {"method": "r²SCAN", "program": "our DFT code", "energy_above_hull_meV_per_atom": 0, "magnetic_order": "none"}, "notes_on_the_results": {"notes": ["Aligned by the mean electrostatic potential, HSE06's valence-band top lies 0.09 eV below r²SCAN's, and its conduction-band bottom 0.14 eV above r²SCAN's, whose gap is 0.25 eV with the supercell's settings. Unless it is said below, a deep level stays put while those edges move, so its depth changes by that edge's shift.", "The defect is neutral at every Fermi level, with no level in the gap. No negative state was found to be stable in the gap (though the crossing (0/−1) lies only 0.42 eV inside the conduction band).", "At a charge of 0, it has 3 Ga at 2.45 Å and 3 Ca at 2.96 Å, where As had 3 Ga at 2.52 Å and 3 Ca at 3.00 Å.", "With the Fermi level at the valence-band top, the formation energy is 4.22 eV at a charge of +2. By these runs that charge is never stable, and in a larger cell the defect may not keep it.", "At a charge of −1 and −2, where it isn't stable, the last carriers may be the band's own, which only so small a cell holds near the defect. An electron that might trap itself beside it wasn't sought. Only the nearest neighbours are listed, so longer bonds may be left out.", "The remaining notes are on the crystal's structure and ground state.", "In r²SCAN, a gap as narrow as this crystal's is often half the real one, or less."], "on_the_method": {"known_error": "This sort of defect wasn't checked systematically, but donors' levels deeper than 0.1 eV were 0.4 eV from measured ones on average, and anion vacancies' 0.6 eV; formation energies were 0.5 eV off for Schottky and Frenkel pairs, nearly all in halides, and a like calculation of neutral oxygen vacancies was 0.8 eV off."}}, "run_times": {"this_property": ["Our DFT code, r²SCAN single point (10 atoms, 72 k-points): 11 s on 4 vCPUs (Intel Xeon).", "Our DFT code, HSE06 single point with band energies, 2 runs (10 atoms, 98 k-points): 47 s (bands at 1 k-point) and 58 s (bands at 3 k-points) on 16 vCPUs (AMD EPYC).", "Our DFT code, r²SCAN single point with band energies (10 atoms, 128 k-points, bands at 4 k-points): 11 s on 4 vCPUs (Intel Xeon).", "Our DFT code, r²SCAN DFPT permittivity and Born charges with their ground state (10 atoms, 72 k-points): 87 s on 16 vCPUs (AMD EPYC).", "Our DFT code, r²SCAN DFPT Γ-point phonons with their ground state (10 atoms, 72 k-points): 12 min on 16 vCPUs (Intel Xeon).", "pydefect, finite-size charge corrections, 16 runs: 2 to 3 s each on 4 vCPUs, summing to 33 s.", "Its runs, timed or not, include those on the perfect crystal, and any on an element, but not those behind its hull of competing phases."]}}